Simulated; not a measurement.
{"formula": "BaGa2Te4", "space_group": "P4/nbm", "property": "spin–orbit splittings at the band edges", "method": {"name": "r²SCAN with spin–orbit coupling", "program": "dft", "known_error": "In our tests on 11 semiconductors with no atom heavier than tellurium, r²SCAN's split-off energies were typically 5% under the measured ones (in Carrier and Wei, arXiv:cond-mat/0403409), while its gaps are usually too narrow, and its spin splittings have had only one test against measurement (Sakano et al., arXiv:1205.3005)."}, "notes": ["The bands, and so the gap, were made self-consistent with spin–orbit coupling, with no atom moved.", "The crystal has an inversion, which with time reversal keeps every level twofold, so no band's spins are split.", "The remaining notes are on the crystal's structure and ground state.", "Without spin–orbit coupling, a narrow gap in r²SCAN+rVV10 of a compound of Sb, Te, Hg or Tl can be too wide as well as too narrow.", "With spin–orbit coupling a gap in r²SCAN+rVV10 is usually too narrow, so it needn't be nearer the real one than the gap without."], "structure": {"origin_choice": 2, "cell": {"a": 8.495, "c": 6.73}, "sites": [["Ba", "2a", 0.25, 0.25, 0], ["Ga", "2c", 0.75, 0.25, 0], ["Ga", "2d", 0.75, 0.25, 0.5], ["Te", "8m", 0.0807, 0.9193, 0.2519]], "relaxed_in": "r²SCAN+rVV10", "starting_structure": "a guess, made by putting other elements into another crystal's structure, and relaxing or resizing it with learned potentials"}, "values": {"r²SCAN_gap_without_the_coupling_eV": 0.81, "r²SCAN_gap_with_the_coupling_eV": 0.57, "valence_top_at": "Γ", "conduction_bottom_at": "Γ", "valence_spin_splitting_meV": 0, "valence_spin_splitting_coefficient_α_eV_Å": 0, "conduction_spin_splitting_meV": 0, "conduction_spin_splitting_coefficient_α_eV_Å": 0}, "ground_state": {"method": "r²SCAN+rVV10", "program": "dft", "energy_above_hull_meV_per_atom": 0, "magnetic_order": "none"}, "notes_on_the_results": {"notes": ["Without the coupling, the valence edge at Γ has three levels within 71 meV. With it, the second pair of levels there lies 40 meV lower than the first, and the third 654 meV lower. The closest fit to one threefold level has a split-off energy of 631 meV. That doesn't count as a value, since without the coupling another level lies 371 meV lower, and the coupling here may be strong enough to mingle the two.", "Without the coupling, the conduction edge isn't a threefold level that lies clear of the other bands, so it gets no split-off energy."]}, "run_times": {"this_property": ["r²SCAN single point, 2 runs (14 atoms): 12 s (24 k-points) and 20 s (72 k-points) on 4 vCPUs (AMD EPYC).", "r²SCAN single point with band energies (14 atoms, 54 k-points, bands at 54 k-points): 14 s on 16 vCPUs (AMD EPYC).", "r²SCAN single point with band energies (14 atoms, 54 k-points, bands at 20 k-points): 29 s on 4 vCPUs (AMD EPYC).", "r²SCAN+SOC single point with band energies (14 atoms, 36 k-points, with a search for the band edges over many further k-points): 25 s on 16 vCPUs (AMD EPYC).", "Together these used 14 vCPU-minutes."]}}